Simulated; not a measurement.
{"property": "migration barrier of a dopant or an impurity", "host": "LaAlO3", "host_structure": "rhombohedral", "guest": "He", "defect": "interstitial He", "charge": 0, "unpaired_electrons": 0, "choice_of_charge": "Only this charge was tried. It needn't be the stable one at a given Fermi level.", "definition": "The highest point of the lowest path that was found on which the guest can travel without end in at least one direction, counted from the defect's lowest form (a form is a relaxed local minimum), at a fixed charge and spin. As for diffusion in equilibrium, the path needn't pass through that form, though a guest that starts there has to get out of it first. The guest may take a host atom's site while that atom stays beside it (within 3.3 Å for the lowest form, unless the path has a lower one, and about 4.7 Å on the way, or 0.3 Å more in the larger cell). It leaves out the energy to form the defect, and any trapping at others.", "method": "Plane-wave PAW DFT in our DFT code, on the host's r²SCAN lattice, with the supercell fixed and all atoms free. Forms were relaxed from many starts and joined by climbing-image elastic bands, in r²SCAN at 420 eV, in 80 sites with one mean-value k-point. The search then went on from its low forms and hops in 270 sites with the Γ point. In all it took 51 relaxations and 42 bands in r²SCAN. r²SCAN's barrier is from single points on the deciding structures, at 520 eV with one mean-value k-point. HSE06's adds to each of those the change from r²SCAN to HSE06 in the 80-site cell, where both relaxed the forms and the bands. HSE06 had no search of its own. The barrier has no spin polarisation. Single points at 420 eV, with the searches' k-points, then tested the lowest form and the highest saddle against r²SCAN's triplet and, if that lay under 2.5 eV above, against a start with opposite spins. Warnings about magnetism can come from those. There is no zero-point, thermal, spin–orbit or added dispersion term.", "known_errors": "Against measured barriers of interstitials, r²SCAN missed 13 in covalent semiconductors, mostly silicon, by 0.11 eV on average (at worst 0.75 too low); 5 of H, Li and He in TiO₂, SnO₂ and In₂O₃ by 0.42 eV on average (at worst 1.15 too low); and 10 loosely measured ones, most in nitrides, by 0.43 eV on average (at worst 1.15 too low). HSE06 did about as well. None was of a halogen or in HfO₂, ZrO₂ or Al₂O₃, and a measured barrier can include trapping or be along a harder direction. The search can miss a lower form or path. A second one, with other random starts and twice the effort, moved 3 of 97 barriers by over 0.1 eV. VASP, on the same structures, came within 0.02 eV of 18 r²SCAN barriers of closed-shell defects in hosts with a gap, on average, and 0.11 at worst.", "migration_barrier_eV": {"r2SCAN": 0.92, "HSE06": 0.89}, "r2SCAN_barrier_is_for_travel": "in all three dimensions, to within about 0.05 eV", "directions": {"about": "These are r²SCAN's as relaxed, and those by extent count from form A. Directions and planes are in the conventional cell, and stand for their equivalents, which together may span more dimensions than one path does. All but the lowest had a lighter search, and so are upper bounds.", "r2SCAN_barriers_by_extent_of_travel_eV": {"along [2 1 1]": 0.9, "in all three dimensions": 0.9}}, "path": {"about": "Structures and energies here are r²SCAN's as relaxed, before the final single points, and energies count from form A. A letter stands for all of a form's copies by symmetry, and a hop may be taken either way. Up to five of the lowest forms are listed, with those on the path. Other atoms than those named may lie well off their sites.", "forms": {"A": {"r2SCAN_energy_eV": 0.0, "is": "He between the sites. Nearest to the guest are 4 O at 2.01 to 2.04 Å and 2 La at 2.12 Å."}}, "hops": [{"hop": 1, "between": ["A", "A"], "largest_moves": "He by 2.7 Å", "r2SCAN_energies_along_it_eV": [0.0, 0.07, 0.08, 0.06, 0.9, 0.05, 0.09, 0.07, 0.0], "is_the_highest": true}], "a_sequence_of_hops_that_repeats": [1], "at_the_highest_saddle": "Nearest to the guest are 1 O at 1.74 Å, 1 La at 1.95 Å and 2 O at 2.17 Å."}, "r2SCAN_as_relaxed_by_sites_in_the_supercell_eV": {"80": 0.97, "270": 0.91, "80, for the larger cell's form and saddle": 0.96}, "structures": {"about": "The cells are the host's r²SCAN ones. The atoms are those within 4.5 Å of the guest, in Å from it, as r²SCAN relaxed them. The saddle needn't lie beside the lowest form.", "space_group": "R-3c (167)", "conventional_cell_ang": [[5.368, 0.0, 0.0], [-2.684, 4.649, 0.0], [0.0, 0.0, 13.11]], "supercell_ang": [[-8.052, -4.649, 13.11], [-8.052, 4.649, -13.11], [0.0, -9.297, -13.11]], "lowest_form": ["He 0.00 0.00 0.00", "O -0.12 -1.57 -1.25", "O 0.12 1.57 1.25", "O -1.54 -0.77 1.09", "O 1.55 0.77 -1.08", "La -1.51 0.85 -1.23", "La 1.51 -0.85 1.23", "Al 1.34 -0.78 -2.18", "Al -1.33 0.77 2.18", "Al -1.34 -2.32 0.00", "Al 1.35 2.31 0.01", "O -0.11 2.92 -1.09", "O 0.11 -2.92 1.09", "O -2.59 1.71 1.08", "O 0.08 0.17 -3.28", "O 2.59 -1.71 -1.07", "O -0.08 -0.17 3.29", "O -2.79 -1.70 -1.09", "O 2.80 1.70 1.10", "O -3.94 0.74 -1.06", "O 3.94 -0.75 1.06", "O -2.61 -0.09 -3.24", "O 2.61 0.09 3.24", "La -1.32 3.86 1.10", "La 1.35 2.32 -3.26", "La 1.32 -3.86 -1.09", "La -1.35 -2.32 3.27", "La -1.33 -2.33 -3.28", "La -4.02 -0.78 1.10", "La 1.33 2.33 3.28", "La 4.02 0.77 -1.10", "O 1.25 -2.28 -3.36", "O -1.25 2.28 3.36", "O 1.25 3.94 1.02", "O -1.25 -3.94 -1.02", "O 2.79 -0.10 -3.24", "O -2.78 0.10 3.24", "O 2.59 3.20 -1.14", "O -2.59 -3.21 1.14", "O -1.49 2.35 -3.33", "O 1.49 -2.36 3.33", "O -2.79 3.17 -1.16", "O 2.79 -3.18 1.16"], "highest_saddle": ["He 0.00 0.00 0.00", "O 1.74 0.00 0.00", "La -1.95 0.00 0.00", "O -0.22 2.15 -0.04", "O -0.22 -2.16 0.04", "O -0.10 -0.61 -2.15", "O -0.10 0.61 2.15", "Al 1.21 1.56 1.10", "Al 1.21 -1.56 -1.10", "La 1.16 1.54 -2.16", "La 1.16 -1.54 2.16", "O -1.75 -1.55 2.20", "O -1.75 1.56 -2.20", "O 2.45 2.54 0.06", "O 2.45 -2.54 -0.06", "O 2.57 -0.98 -2.28", "O 2.57 0.98 2.28", "Al -1.53 3.07 -1.09", "Al -1.53 -3.07 1.09", "Al -1.53 0.01 -3.26", "Al -1.53 -0.01 3.26", "O -2.86 -0.89 -2.18", "O -2.86 0.89 2.18", "O -2.97 2.40 0.01", "O -2.97 -2.40 -0.01", "O 0.95 3.11 2.19", "O 0.95 -3.11 -2.19", "La 3.97 0.00 0.00", "La -1.53 -3.08 -2.17", "La -1.53 3.08 2.18", "O -4.27 0.00 0.00", "O -0.14 -3.73 2.21", "O -0.14 3.73 -2.21", "O -0.26 -0.92 4.35", "O -0.26 0.91 -4.35"]}, "warnings_in_any_run_including_those_set_aside": {"cutoff_below_recommended": "The cutoff of 420 eV is below the recommended 700 eV.", "neb_end_point": "The first end point is at least 0.034 eV higher than another geometry on the same side of the energy maximum, so the barrier from this end point is underestimated.", "lost_moment": "An atom or the cell lost its initial magnetic moment."}, "run_times": ["a first look at one charge, with several r²SCAN relaxations side by side, in our DFT code (81 atoms): 164 s on 16 vCPUs (AMD EPYC).", "a stretch of the search, which is many r²SCAN relaxations and elastic bands, in our DFT code, 2 runs (81 to 271 atoms): 2,747 to 3,057 s each on 16 vCPUs (AMD EPYC).", "r²SCAN single point, in our DFT code, 2 runs (81 atoms): 17 to 20 s each on 16 vCPUs (AMD EPYC).", "r²SCAN single point, at the higher cutoff and on the finer mesh, in our DFT code, 4 runs (271 atoms): 83 to 94 s each on 16 vCPUs (AMD EPYC).", "relaxations in r²SCAN and then in HSE06, in our DFT code (81 atoms): 161 s on 16 vCPUs (AMD EPYC).", "elastic bands in r²SCAN and then in HSE06, with their ends' relaxations, in our DFT code, 3 runs (81 atoms): 617 to 801 s each on 16 vCPUs (AMD EPYC).", "HSE06 single point, in our DFT code (81 atoms): 110 s on 16 vCPUs (AMD EPYC).", "r²SCAN single points that test a closed shell against spin-polarised states, in our DFT code, 3 runs (81 to 271 atoms): 55 to 216 s each on 16 vCPUs (AMD EPYC)."]}